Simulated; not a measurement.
{"material": "amorphous Pr₀.₇Ba₀.₃O₀.₈₂N₀.₃₅ on GaN", "family": "amorphous insulators on GaN and silicon carbide", "design": {"channel": "GaN", "host": "Pr", "guest": "Ba", "share": 0.3, "nitrogen": 0.3}, "what": "one periodic stack of partly crystallised Pr₀.₇Ba₀.₃O₀.₈₂N₀.₃₅ and GaN(0001), with two interfaces", "formula": "Ba14Ga120Pr33H18N139O44", "method": "Quenched from the melt with the learned potential PET-MAD, and partly relaxed in r²SCAN (our DFT code) with the channel's inner planes held. The barriers use this stack's line-up, HSE06 edges for the channel, and dielectric-dependent PBE0 edges for the vibrating glass. The channel is two mirrored halves, whose backs are capped with hydrogen and face each other across a gap.", "check_against_measurements": {"summary": "Barriers for holes were compared with 18 photoemission values from three groups, mostly of simple oxides on GaN. A change of insulator within one group's values was 0.63 eV off, against 1.03 eV for predicting no change, but among the metal oxides alone it was hardly better than predicting no change. Barriers for electrons failed the same check (1.6 eV off, no better than no change), and oxynitrides, the interface's own dipole and the other properties are unchecked.", "properties": {"barrier for holes": {"bar": "missed, with an error in a change of 0.63 eV, where 0.5 was allowed and predicting no change gives 1.03", "least_change_taken_as_resolved": "0.65 eV"}}, "failed": {"barrier for electrons": "an error in a change of 1.63 eV, against a bar of 0.50 and 1.60 for predicting no change"}}, "known_limit": "Against 12 measured cases on GaN and SiC, ten of this method's conduction edges were within about 0.8 eV, as often high as low. MgO's was about 3 eV too low, and that of an oxide of Al and Ti 1.5 eV too high. So a change in the barrier for electrons between insulators was no better than predicting none. Where our DFT code holds a lanthanide's 4f shell in the core, it uses pslibrary's PAW files with an added f projector. That projector was set by agreement with VASP, so a repeat in VASP isn't wholly independent.", "caveats": ["The learned potential treated Pr as La. DFT has Pr with its 4f shell in the core, so the edges leave out any 4f levels.", "By our own rule, a cell is partly crystallised if its cations' strongest Bragg peak is over half a perfect crystal's. Glassy ones have 0.15 to 0.4 of it, and some lie between.", "The hybrid's gaps of these glasses can miss those of real films by about 2 eV either way. Silica's is 9.9 eV against a measured 8.9 (Afanas'ev and Stesmans, 2000), and MgO's barriers on GaN are 2.3 eV for holes and 0.1 for electrons, against a measured 1.2 and 2.8 (Supardan and colleagues, 2019)."], "quench_ps": 13.8, "partly_crystallised": true, "strongest_bragg_peak_of_the_cations": 0.597, "barriers_ev": {"electrons": 0.623, "holes": -1.278}, "r2scan_gap_at_one_k_point_ev": 0.514, "largest_force_left_ev_angstrom": 0.586, "structure_from_learned_potential": {"lattice_angstrom": [[9.567, 5.524, 0.0], [-9.567, 5.524, 0.0], [0.0, 0.0, 53.031]], "sites_fractional": [["Ga", 0.9897, 0.5142, 0.5315], ["Ga", 0.1777, 0.8448, 0.5324], ["Ga", 0.0097, 0.0045, 0.5319], ["Ga", 0.1897, 0.3365, 0.5297], ["Ga", 0.3372, 0.6718, 0.5312], ["Ga", 0.3363, 0.1896, 0.5246], ["Ga", 0.4908, 0.4848, 0.5277], ["Ga", 0.669, 0.8393, 0.5319], ["Ga", 0.5097, 0.0302, 0.5297], ["Ga", 0.6568, 0.3113, 0.5289], ["Ga", 0.8428, 0.6536, 0.5308], ["Ga", 0.8435, 0.1707, 0.5223], ["N", 0.1684, 0.6715, 0.5195], ["N", 0.3358, 0.0139, 0.5175], ["N", 0.159, 0.1655, 0.5142], ["N", 0.3386, 0.5115, 0.516], ["N", 0.5021, 0.8459, 0.52], ["N", 0.5118, 0.337, 0.5138], ["N", 0.6683, 0.6643, 0.5216], ["N", 0.8385, 0.999, 0.5178], ["N", 0.6785, 0.1663, 0.5132], ["N", 0.8214, 0.4834, 0.5155], ["N", 0.0038, 0.833, 0.5188], ["N", 0.0123, 0.3444, 0.5237], ["Ga", 0.1676, 0.6683, 0.4813], ["Ga", 0.3327, 0.0005, 0.4802], ["Ga", 0.1643, 0.1652, 0.4787], ["Ga", 0.3342, 0.5024, 0.4796], ["Ga", 0.5004, 0.8353, 0.4814], ["Ga", 0.5023, 0.3342, 0.4781], ["Ga", 0.6677, 0.6663, 0.4814], ["Ga", 0.8342, 0.9971, 0.48], ["Ga", 0.6659, 0.1667, 0.4778], ["Ga", 0.8311, 0.4977, 0.4796], ["Ga", 0.0013, 0.8338, 0.4813], ["Ga", 0.0034, 0.3368, 0.4796], ["N", 0.0, 0.5, 0.468], ["N", 0.1667, 0.8333, 0.468], ["N", 0.0, 0.0, 0.468], ["N", 0.1667, 0.3333, 0.468], ["N", 0.3333, 0.6667, 0.468], ["N", 0.3333, 0.1667, 0.468], ["N", 0.5, 0.5, 0.468], ["N", 0.6667, 0.8333, 0.468], ["N", 0.5, 0.0, 0.468], ["N", 0.6667, 0.3333, 0.468], ["N", 0.8333, 0.6667, 0.468], ["N", 0.8333, 0.1667, 0.468], ["Ga", 0.0, 0.5, 0.4311], ["Ga", 0.1667, 0.8333, 0.4311], ["Ga", 0.0, 0.0, 0.4311], ["Ga", 0.1667, 0.3333, 0.4311], ["Ga", 0.3333, 0.6667, 0.4311], ["Ga", 0.3333, 0.1667, 0.4311], ["Ga", 0.5, 0.5, 0.4311], ["Ga", 0.6667, 0.8333, 0.4311], ["Ga", 0.5, 0.0, 0.4311], ["Ga", 0.6667, 0.3333, 0.4311], ["Ga", 0.8333, 0.6667, 0.4311], ["Ga", 0.8333, 0.1667, 0.4311], ["N", 0.1667, 0.6667, 0.4191], ["N", 0.3333, 1.0, 0.4191], ["N", 0.1667, 0.1667, 0.4191], ["N", 0.3333, 0.5, 0.4191], ["N", 0.5, 0.8333, 0.4191], ["N", 0.5, 0.3333, 0.4191], ["N", 0.6667, 0.6667, 0.4191], ["N", 0.8333, 1.0, 0.4191], ["N", 0.6667, 0.1667, 0.4191], ["N", 0.8333, 0.5, 0.4191], ["N", 0.0, 0.8333, 0.4191], ["N", 1.0, 0.3333, 0.4191], ["Ga", 0.1667, 0.6667, 0.3822], ["Ga", 0.3333, 1.0, 0.3822], ["Ga", 0.1667, 0.1667, 0.3822], ["Ga", 0.3333, 0.5, 0.3822], ["Ga", 0.5, 0.8333, 0.3822], ["Ga", 0.5, 0.3333, 0.3822], ["Ga", 0.6667, 0.6667, 0.3822], ["Ga", 0.8333, 1.0, 0.3822], ["Ga", 0.6667, 0.1667, 0.3822], ["Ga", 0.8333, 0.5, 0.3822], ["Ga", 0.0, 0.8333, 0.3822], ["Ga", 1.0, 0.3333, 0.3822], ["N", 0.0, 0.5, 0.3701], ["N", 0.1667, 0.8333, 0.3701], ["N", 0.0, 0.0, 0.3701], ["N", 0.1667, 0.3333, 0.3701], ["N", 0.3333, 0.6667, 0.3701], ["N", 0.3333, 0.1667, 0.3701], ["N", 0.5, 0.5, 0.3701], ["N", 0.6667, 0.8333, 0.3701], ["N", 0.5, 0.0, 0.3701], ["N", 0.6667, 0.3333, 0.3701], ["N", 0.8333, 0.6667, 0.3701], ["N", 0.8333, 0.1667, 0.3701], ["Ga", 0.0, 0.5, 0.3332], ["Ga", 0.1667, 0.8333, 0.3332], ["Ga", 0.0, 0.0, 0.3332], ["Ga", 0.1667, 0.3333, 0.3332], ["Ga", 0.3333, 0.6667, 0.3332], ["Ga", 0.3333, 0.1667, 0.3332], ["Ga", 0.5, 0.5, 0.3332], ["Ga", 0.6667, 0.8333, 0.3332], ["Ga", 0.5, 0.0, 0.3332], ["Ga", 0.6667, 0.3333, 0.3332], ["Ga", 0.8333, 0.6667, 0.3332], ["Ga", 0.8333, 0.1667, 0.3332], ["N", 0.1667, 0.6667, 0.3211], ["N", 0.3333, 1.0, 0.3211], ["N", 0.1667, 0.1667, 0.3211], ["N", 0.3333, 0.5, 0.3211], ["N", 0.5, 0.8333, 0.3211], ["N", 0.5, 0.3333, 0.3211], ["N", 0.6667, 0.6667, 0.3211], ["N", 0.8333, 1.0, 0.3211], ["N", 0.6667, 0.1667, 0.3211], ["N", 0.8333, 0.5, 0.3211], ["N", 0.0, 0.8333, 0.3211], ["N", 1.0, 0.3333, 0.3211], ["H", 0.3333, 1.0, 0.3019], ["H", 0.1667, 0.1667, 0.3019], ["H", 0.3333, 0.5, 0.3019], ["H", 0.5, 0.8333, 0.3019], ["H", 0.6667, 0.6667, 0.3019], ["H", 0.6667, 0.1667, 0.3019], ["H", 0.8333, 0.5, 0.3019], ["H", 0.0, 0.8333, 0.3019], ["H", 1.0, 0.3333, 0.3019], ["Ga", 0.0103, 0.5147, 0.9961], ["Ga", 0.1691, 0.8336, 0.0101], ["Ga", 0.0116, 0.0052, 0.9978], ["Ga", 0.1637, 0.3378, 0.0001], ["Ga", 0.3345, 0.6661, 0.0098], ["Ga", 0.3415, 0.1648, 0.0005], ["Ga", 0.4994, 0.4956, 0.9975], ["Ga", 0.6632, 0.8252, 0.9996], ["Ga", 0.4889, 0.9837, 0.9991], ["Ga", 0.6707, 0.3344, 0.001], ["Ga", 0.8333, 0.6675, 0.9959], ["Ga", 0.8283, 0.1641, 0.9976], ["N", 0.168, 0.6659, 0.0152], ["N", 0.3362, 0.9992, 0.0142], ["N", 0.1732, 0.1719, 0.0112], ["N", 0.3356, 0.4985, 0.0126], ["N", 0.5035, 0.8321, 0.0141], ["N", 0.5026, 0.3347, 0.0122], ["N", 0.6666, 0.661, 0.0111], ["N", 0.8365, 0.9979, 0.0095], ["N", 0.6589, 0.1572, 0.0107], ["N", 0.8401, 0.5055, 0.0108], ["N", 0.0002, 0.8337, 0.0115], ["N", 0.9945, 0.3358, 0.0106], ["Ga", 0.1641, 0.6635, 0.0518], ["Ga", 0.337, 0.0032, 0.0507], ["Ga", 0.1673, 0.167, 0.0484], ["Ga", 0.3342, 0.4963, 0.05], ["Ga", 0.5036, 0.8364, 0.0506], ["Ga", 0.501, 0.3344, 0.0488], ["Ga", 0.6666, 0.665, 0.0481], ["Ga", 0.8341, 0.0005, 0.0477], ["Ga", 0.6664, 0.1658, 0.0482], ["Ga", 0.835, 0.5017, 0.0479], ["Ga", 0.9955, 0.833, 0.0494], ["Ga", 0.9982, 0.3337, 0.0479], ["N", 0.0, 0.5, 0.061], ["N", 0.1667, 0.8333, 0.061], ["N", 0.0, 0.0, 0.061], ["N", 0.1667, 0.3333, 0.061], ["N", 0.3333, 0.6667, 0.061], ["N", 0.3333, 0.1667, 0.061], ["N", 0.5, 0.5, 0.061], ["N", 0.6667, 0.8333, 0.061], ["N", 0.5, 0.0, 0.061], ["N", 0.6667, 0.3333, 0.061], ["N", 0.8333, 0.6667, 0.061], ["N", 0.8333, 0.1667, 0.061], ["Ga", 0.0, 0.5, 0.0979], ["Ga", 0.1667, 0.8333, 0.0979], ["Ga", 0.0, 0.0, 0.0979], ["Ga", 0.1667, 0.3333, 0.0979], ["Ga", 0.3333, 0.6667, 0.0979], ["Ga", 0.3333, 0.1667, 0.0979], ["Ga", 0.5, 0.5, 0.0979], ["Ga", 0.6667, 0.8333, 0.0979], ["Ga", 0.5, 0.0, 0.0979], ["Ga", 0.6667, 0.3333, 0.0979], ["Ga", 0.8333, 0.6667, 0.0979], ["Ga", 0.8333, 0.1667, 0.0979], ["N", 0.1667, 0.6667, 0.11], ["N", 0.3333, 1.0, 0.11], ["N", 0.1667, 0.1667, 0.11], ["N", 0.3333, 0.5, 0.11], ["N", 0.5, 0.8333, 0.11], ["N", 0.5, 0.3333, 0.11], ["N", 0.6667, 0.6667, 0.11], ["N", 0.8333, 1.0, 0.11], ["N", 0.6667, 0.1667, 0.11], ["N", 0.8333, 0.5, 0.11], ["N", 0.0, 0.8333, 0.11], ["N", 1.0, 0.3333, 0.11], ["Ga", 0.1667, 0.6667, 0.1469], ["Ga", 0.3333, 1.0, 0.1469], ["Ga", 0.1667, 0.1667, 0.1469], ["Ga", 0.3333, 0.5, 0.1469], ["Ga", 0.5, 0.8333, 0.1469], ["Ga", 0.5, 0.3333, 0.1469], ["Ga", 0.6667, 0.6667, 0.1469], ["Ga", 0.8333, 1.0, 0.1469], ["Ga", 0.6667, 0.1667, 0.1469], ["Ga", 0.8333, 0.5, 0.1469], ["Ga", 0.0, 0.8333, 0.1469], ["Ga", 1.0, 0.3333, 0.1469], ["N", 0.0, 0.5, 0.159], ["N", 0.1667, 0.8333, 0.159], ["N", 0.0, 0.0, 0.159], ["N", 0.1667, 0.3333, 0.159], ["N", 0.3333, 0.6667, 0.159], ["N", 0.3333, 0.1667, 0.159], ["N", 0.5, 0.5, 0.159], ["N", 0.6667, 0.8333, 0.159], ["N", 0.5, 0.0, 0.159], ["N", 0.6667, 0.3333, 0.159], ["N", 0.8333, 0.6667, 0.159], ["N", 0.8333, 0.1667, 0.159], ["Ga", 0.0, 0.5, 0.1959], ["Ga", 0.1667, 0.8333, 0.1959], ["Ga", 0.0, 0.0, 0.1959], ["Ga", 0.1667, 0.3333, 0.1959], ["Ga", 0.3333, 0.6667, 0.1959], ["Ga", 0.3333, 0.1667, 0.1959], ["Ga", 0.5, 0.5, 0.1959], ["Ga", 0.6667, 0.8333, 0.1959], ["Ga", 0.5, 0.0, 0.1959], ["Ga", 0.6667, 0.3333, 0.1959], ["Ga", 0.8333, 0.6667, 0.1959], ["Ga", 0.8333, 0.1667, 0.1959], ["N", 0.1667, 0.6667, 0.208], ["N", 0.3333, 1.0, 0.208], ["N", 0.1667, 0.1667, 0.208], ["N", 0.3333, 0.5, 0.208], ["N", 0.5, 0.8333, 0.208], ["N", 0.5, 0.3333, 0.208], ["N", 0.6667, 0.6667, 0.208], ["N", 0.8333, 1.0, 0.208], ["N", 0.6667, 0.1667, 0.208], ["N", 0.8333, 0.5, 0.208], ["N", 0.0, 0.8333, 0.208], ["N", 1.0, 0.3333, 0.208], ["H", 0.3333, 1.0, 0.2272], ["H", 0.1667, 0.1667, 0.2272], ["H", 0.3333, 0.5, 0.2272], ["H", 0.5, 0.8333, 0.2272], ["H", 0.6667, 0.6667, 0.2272], ["H", 0.6667, 0.1667, 0.2272], ["H", 0.8333, 0.5, 0.2272], ["H", 0.0, 0.8333, 0.2272], ["H", 1.0, 0.3333, 0.2272], ["N", 0.6971, 0.5139, 0.7369], ["N", 0.4138, 0.6759, 0.9098], ["Pr", 0.1259, 0.6381, 0.5859], ["O", 0.4731, 0.4775, 0.9623], ["Pr", 0.3656, 0.7349, 0.6491], ["N", 0.3269, 0.8639, 0.7423], ["O", 0.056, 0.0145, 0.9634], ["O", 0.5447, 0.8422, 0.8026], ["O", 0.8626, 0.8684, 0.623], ["O", 0.3581, 0.8494, 0.8514], ["Pr", 0.2024, 0.2029, 0.7034], ["Pr", 0.8491, 0.8029, 0.5836], ["O", 0.578, 0.773, 0.6729], ["N", 0.169, 0.5645, 0.8042], ["Pr", 0.5754, 0.8471, 0.8816], ["Pr", 0.527, 0.0353, 0.8258], ["O", 0.5441, 0.6514, 0.8564], ["Pr", 0.9702, 0.4375, 0.6439], ["N", 0.9181, 0.6061, 0.561], ["Pr", 0.7168, 0.2623, 0.8788], ["Pr", 0.9774, 0.3646, 0.9419], ["O", 0.0229, 0.4129, 0.7437], ["Ba", 0.9407, 0.1714, 0.5932], ["O", 0.8108, 0.9113, 0.8925], ["O", 0.9385, 0.4564, 0.6887], ["O", 0.6849, 0.8683, 0.5671], ["Ba", 0.9067, 0.5434, 0.7673], ["O", 0.6181, 0.1731, 0.6925], ["N", 0.255, 0.0804, 0.6773], ["Ba", 0.8227, 0.9427, 0.9419], ["O", 0.7844, 0.3774, 0.9175], ["Ba", 0.8341, 0.8191, 0.7195], ["Pr", 0.174, 0.407, 0.7706], ["O", 0.0549, 0.2041, 0.8002], ["Ba", 0.0657, 0.8314, 0.6574], ["Pr", 0.2508, 0.2383, 0.9452], ["N", 0.5078, 0.2233, 0.8524], ["Pr", 0.9776, 0.358, 0.824], ["Pr", 0.0861, 0.8001, 0.9505], ["O", 0.3208, 0.0207, 0.8059], ["Pr", 0.2332, 0.9753, 0.7649], ["O", 0.3445, 0.6582, 0.5669], ["Pr", 0.4262, 0.5041, 0.5871], ["Pr", 0.3864, 0.0116, 0.7046], ["O", 0.6556, 0.5658, 0.5912], ["Pr", 0.2658, 0.2041, 0.8259], ["O", 0.1111, 0.2924, 0.9152], ["O", 0.3481, 0.2728, 0.6107], ["O", 0.2471, 0.8787, 0.5666], ["Ba", 0.6718, 0.4769, 0.8299], ["Pr", 0.1508, 0.5884, 0.7083], ["O", 0.02, 0.8067, 0.7855], ["N", 0.3827, 0.5482, 0.7464], ["Pr", 0.3983, 0.6033, 0.8227], ["Ba", 0.506, 0.1814, 0.6465], ["Ba", 0.8386, 0.9541, 0.7929], ["O", 0.4168, 0.2333, 0.9147], ["O", 0.1174, 0.8256, 0.9069], ["Ba", 0.1531, 0.6264, 0.8832], ["N", 0.2538, 0.5058, 0.6801], ["O", 0.9517, 0.0684, 0.7011], ["O", 0.958, 0.3895, 0.8663], ["Pr", 0.9643, 0.8355, 0.8771], ["O", 0.7387, 0.4019, 0.6322], ["O", 0.8067, 0.3878, 0.8062], ["Pr", 0.4802, 0.7948, 0.7595], ["N", 0.5308, 0.954, 0.6228], ["Pr", 0.4855, 0.4031, 0.7573], ["O", 0.364, 0.1403, 0.9669], ["Pr", 0.7363, 0.4001, 0.5882], ["O", 0.6734, 0.3376, 0.9664], ["N", 0.4775, 0.4088, 0.6766], ["O", 0.9447, 0.4026, 0.5953], ["Pr", 0.4729, 0.5816, 0.6993], ["Ba", 0.6637, 0.6096, 0.6423], ["Pr", 0.7135, 0.4403, 0.6958], ["O", 0.2597, 0.7947, 0.6833], ["O", 0.4447, 0.4285, 0.8028], ["Ba", 0.3864, 0.4417, 0.8868], ["O", 0.613, 0.793, 0.9663], ["Ba", 0.8263, 0.1817, 0.7203], ["O", 0.8243, 0.6754, 0.6816], ["Pr", 0.5445, 0.1272, 0.9435], ["Pr", 0.2739, 0.1097, 0.5795], ["N", 0.8513, 0.6941, 0.9602], ["Pr", 0.3925, 0.6658, 0.9512], ["Pr", 0.3465, 0.0583, 0.8829], ["O", 0.3915, 0.5557, 0.6262], ["O", 0.4314, 0.9169, 0.9662], ["N", 0.1453, 0.0404, 0.8599], ["Pr", 0.1469, 0.7751, 0.8197], ["O", 0.7203, 0.9274, 0.7505], ["N", 0.5734, 0.1728, 0.5595], ["Pr", 0.6832, 0.4974, 0.9405], ["O", 0.9798, 0.683, 0.8496], ["O", 0.1695, 0.3673, 0.966], ["Ba", 0.7807, 0.994, 0.655], ["O", 0.2422, 0.3833, 0.8467], ["Pr", 0.5067, 0.9211, 0.5827], ["Ba", 0.9981, 0.1744, 0.8753], ["O", 0.814, 0.1603, 0.9624], ["N", 0.1334, 0.6632, 0.6282], ["O", 0.5596, 0.0524, 0.901], ["N", 0.3151, 0.1741, 0.7387], ["O", 0.7299, 0.1017, 0.8491], ["N", 0.0768, 0.5861, 0.9627], ["Pr", 0.268, 0.3431, 0.6483], ["N", 0.0426, 0.0271, 0.5672], ["O", 0.0208, 0.2538, 0.637], ["N", 0.3404, 0.3273, 0.5525]]}, "structure_after_r2scan": {"lattice_angstrom": [[9.567, 5.524, 0.0], [-9.567, 5.524, 0.0], [0.0, 0.0, 53.031]], "sites_fractional": [["Ga", 0.9879, 0.5131, 0.5319], ["Ga", 0.1763, 0.8407, 0.5326], ["Ga", 0.008, 0.0006, 0.5321], ["Ga", 0.1884, 0.3335, 0.5298], ["Ga", 0.3346, 0.6676, 0.5314], ["Ga", 0.3347, 0.1867, 0.5253], ["Ga", 0.4899, 0.4833, 0.5282], ["Ga", 0.6669, 0.8375, 0.5325], ["Ga", 0.5079, 0.0279, 0.5298], ["Ga", 0.655, 0.31, 0.5287], ["Ga", 0.842, 0.6516, 0.5308], ["Ga", 0.8422, 0.1686, 0.5229], ["N", 0.1672, 0.6688, 0.5191], ["N", 0.3341, 0.0115, 0.5174], ["N", 0.1576, 0.1625, 0.5143], ["N", 0.338, 0.5089, 0.516], ["N", 0.5003, 0.8428, 0.5199], ["N", 0.5093, 0.335, 0.5139], ["N", 0.6677, 0.663, 0.5214], ["N", 0.8369, 0.9971, 0.5179], ["N", 0.6775, 0.1644, 0.5134], ["N", 0.8198, 0.4816, 0.5153], ["N", 0.0031, 0.8298, 0.5185], ["N", 0.0112, 0.343, 0.522], ["Ga", 0.1673, 0.6678, 0.4815], ["Ga", 0.3324, 0.0004, 0.4805], ["Ga", 0.1642, 0.1652, 0.479], ["Ga", 0.334, 0.502, 0.4798], ["Ga", 0.5001, 0.8349, 0.4818], ["Ga", 0.502, 0.3341, 0.4784], ["Ga", 0.6675, 0.6661, 0.4819], ["Ga", 0.8341, 0.9971, 0.4804], ["Ga", 0.6664, 0.1666, 0.478], ["Ga", 0.8312, 0.4976, 0.4797], ["Ga", 0.0013, 0.8334, 0.4816], ["Ga", 0.0039, 0.3375, 0.4806], ["N", 0.0, 0.5, 0.468], ["N", 0.1667, 0.8333, 0.468], ["N", 0.0, 0.0, 0.468], ["N", 0.1667, 0.3333, 0.468], ["N", 0.3333, 0.6667, 0.468], ["N", 0.3333, 0.1667, 0.468], ["N", 0.5, 0.5, 0.468], ["N", 0.6667, 0.8333, 0.468], ["N", 0.5, 0.0, 0.468], ["N", 0.6667, 0.3333, 0.468], ["N", 0.8333, 0.6667, 0.468], ["N", 0.8333, 0.1667, 0.468], ["Ga", 0.0, 0.5, 0.4311], ["Ga", 0.1667, 0.8333, 0.4311], ["Ga", 0.0, 0.0, 0.4311], ["Ga", 0.1667, 0.3333, 0.4311], ["Ga", 0.3333, 0.6667, 0.4311], ["Ga", 0.3333, 0.1667, 0.4311], ["Ga", 0.5, 0.5, 0.4311], ["Ga", 0.6667, 0.8333, 0.4311], ["Ga", 0.5, 0.0, 0.4311], ["Ga", 0.6667, 0.3333, 0.4311], ["Ga", 0.8333, 0.6667, 0.4311], ["Ga", 0.8333, 0.1667, 0.4311], ["N", 0.1667, 0.6667, 0.4191], ["N", 0.3333, 1.0, 0.4191], ["N", 0.1667, 0.1667, 0.4191], ["N", 0.3333, 0.5, 0.4191], ["N", 0.5, 0.8333, 0.4191], ["N", 0.5, 0.3333, 0.4191], ["N", 0.6667, 0.6667, 0.4191], ["N", 0.8333, 1.0, 0.4191], ["N", 0.6667, 0.1667, 0.4191], ["N", 0.8333, 0.5, 0.4191], ["N", 0.0, 0.8333, 0.4191], ["N", 1.0, 0.3333, 0.4191], ["Ga", 0.1667, 0.6667, 0.3822], ["Ga", 0.3333, 1.0, 0.3822], ["Ga", 0.1667, 0.1667, 0.3822], ["Ga", 0.3333, 0.5, 0.3822], ["Ga", 0.5, 0.8333, 0.3822], ["Ga", 0.5, 0.3333, 0.3822], ["Ga", 0.6667, 0.6667, 0.3822], ["Ga", 0.8333, 1.0, 0.3822], ["Ga", 0.6667, 0.1667, 0.3822], ["Ga", 0.8333, 0.5, 0.3822], ["Ga", 0.0, 0.8333, 0.3822], ["Ga", 1.0, 0.3333, 0.3822], ["N", 0.0, 0.5, 0.3701], ["N", 0.1667, 0.8333, 0.3701], ["N", 0.0, 0.0, 0.3701], ["N", 0.1667, 0.3333, 0.3701], ["N", 0.3333, 0.6667, 0.3701], ["N", 0.3333, 0.1667, 0.3701], ["N", 0.5, 0.5, 0.3701], ["N", 0.6667, 0.8333, 0.3701], ["N", 0.5, 0.0, 0.3701], ["N", 0.6667, 0.3333, 0.3701], ["N", 0.8333, 0.6667, 0.3701], ["N", 0.8333, 0.1667, 0.3701], ["Ga", 0.0, 0.5, 0.3332], ["Ga", 0.1667, 0.8333, 0.3332], ["Ga", 0.0, 0.0, 0.3332], ["Ga", 0.1667, 0.3333, 0.3332], ["Ga", 0.3333, 0.6667, 0.3332], ["Ga", 0.3333, 0.1667, 0.3332], ["Ga", 0.5, 0.5, 0.3332], ["Ga", 0.6667, 0.8333, 0.3332], ["Ga", 0.5, 0.0, 0.3332], ["Ga", 0.6667, 0.3333, 0.3332], ["Ga", 0.8333, 0.6667, 0.3332], ["Ga", 0.8333, 0.1667, 0.3332], ["N", 0.1667, 0.6667, 0.3211], ["N", 0.3333, 1.0, 0.3211], ["N", 0.1667, 0.1667, 0.3211], ["N", 0.3333, 0.5, 0.3211], ["N", 0.5, 0.8333, 0.3211], ["N", 0.5, 0.3333, 0.3211], ["N", 0.6667, 0.6667, 0.3211], ["N", 0.8333, 1.0, 0.3211], ["N", 0.6667, 0.1667, 0.3211], ["N", 0.8333, 0.5, 0.3211], ["N", 0.0, 0.8333, 0.3211], ["N", 1.0, 0.3333, 0.3211], ["H", 0.3333, 1.0, 0.3019], ["H", 0.1667, 0.1667, 0.3019], ["H", 0.3333, 0.5, 0.3019], ["H", 0.5, 0.8333, 0.3019], ["H", 0.6667, 0.6667, 0.3019], ["H", 0.6667, 0.1667, 0.3019], ["H", 0.8333, 0.5, 0.3019], ["H", 0.0, 0.8333, 0.3019], ["H", 1.0, 0.3333, 0.3019], ["Ga", 0.0092, 0.5146, 0.9957], ["Ga", 0.1699, 0.8343, 0.0087], ["Ga", 0.0078, 0.0029, 0.9976], ["Ga", 0.1631, 0.34, 0.9991], ["Ga", 0.3344, 0.6681, 0.0077], ["Ga", 0.3381, 0.1655, 0.0002], ["Ga", 0.4972, 0.4948, 0.9972], ["Ga", 0.6579, 0.8224, 0.9985], ["Ga", 0.4896, 0.9862, 0.9985], ["Ga", 0.6679, 0.3324, 0.0007], ["Ga", 0.8304, 0.6649, 0.9959], ["Ga", 0.8273, 0.163, 0.9983], ["N", 0.1675, 0.6665, 0.0147], ["N", 0.3355, 0.0005, 0.014], ["N", 0.1695, 0.1721, 0.0109], ["N", 0.3345, 0.4997, 0.0123], ["N", 0.502, 0.8333, 0.0139], ["N", 0.5005, 0.3341, 0.0123], ["N", 0.6643, 0.6601, 0.0111], ["N", 0.8332, 0.9948, 0.0096], ["N", 0.6587, 0.1577, 0.0113], ["N", 0.838, 0.5034, 0.0108], ["N", 0.9997, 0.8326, 0.0113], ["N", 0.9945, 0.3361, 0.0107], ["Ga", 0.1646, 0.6639, 0.0511], ["Ga", 0.3366, 0.0029, 0.0502], ["Ga", 0.1668, 0.1675, 0.048], ["Ga", 0.3341, 0.4972, 0.0494], ["Ga", 0.5029, 0.836, 0.05], ["Ga", 0.5006, 0.3344, 0.0486], ["Ga", 0.6662, 0.665, 0.0477], ["Ga", 0.8333, 0.9995, 0.0474], ["Ga", 0.666, 0.1656, 0.0481], ["Ga", 0.8347, 0.5013, 0.0476], ["Ga", 0.996, 0.8328, 0.049], ["Ga", 0.9984, 0.3339, 0.0476], ["N", 0.0, 0.5, 0.061], ["N", 0.1667, 0.8333, 0.061], ["N", 0.0, 0.0, 0.061], ["N", 0.1667, 0.3333, 0.061], ["N", 0.3333, 0.6667, 0.061], ["N", 0.3333, 0.1667, 0.061], ["N", 0.5, 0.5, 0.061], ["N", 0.6667, 0.8333, 0.061], ["N", 0.5, 0.0, 0.061], ["N", 0.6667, 0.3333, 0.061], ["N", 0.8333, 0.6667, 0.061], ["N", 0.8333, 0.1667, 0.061], ["Ga", 0.0, 0.5, 0.0979], ["Ga", 0.1667, 0.8333, 0.0979], ["Ga", 0.0, 0.0, 0.0979], ["Ga", 0.1667, 0.3333, 0.0979], ["Ga", 0.3333, 0.6667, 0.0979], ["Ga", 0.3333, 0.1667, 0.0979], ["Ga", 0.5, 0.5, 0.0979], ["Ga", 0.6667, 0.8333, 0.0979], ["Ga", 0.5, 0.0, 0.0979], ["Ga", 0.6667, 0.3333, 0.0979], ["Ga", 0.8333, 0.6667, 0.0979], ["Ga", 0.8333, 0.1667, 0.0979], ["N", 0.1667, 0.6667, 0.11], ["N", 0.3333, 1.0, 0.11], ["N", 0.1667, 0.1667, 0.11], ["N", 0.3333, 0.5, 0.11], ["N", 0.5, 0.8333, 0.11], ["N", 0.5, 0.3333, 0.11], ["N", 0.6667, 0.6667, 0.11], ["N", 0.8333, 1.0, 0.11], ["N", 0.6667, 0.1667, 0.11], ["N", 0.8333, 0.5, 0.11], ["N", 0.0, 0.8333, 0.11], ["N", 1.0, 0.3333, 0.11], ["Ga", 0.1667, 0.6667, 0.1469], ["Ga", 0.3333, 1.0, 0.1469], ["Ga", 0.1667, 0.1667, 0.1469], ["Ga", 0.3333, 0.5, 0.1469], ["Ga", 0.5, 0.8333, 0.1469], ["Ga", 0.5, 0.3333, 0.1469], ["Ga", 0.6667, 0.6667, 0.1469], ["Ga", 0.8333, 1.0, 0.1469], ["Ga", 0.6667, 0.1667, 0.1469], ["Ga", 0.8333, 0.5, 0.1469], ["Ga", 0.0, 0.8333, 0.1469], ["Ga", 1.0, 0.3333, 0.1469], ["N", 0.0, 0.5, 0.159], ["N", 0.1667, 0.8333, 0.159], ["N", 0.0, 0.0, 0.159], ["N", 0.1667, 0.3333, 0.159], ["N", 0.3333, 0.6667, 0.159], ["N", 0.3333, 0.1667, 0.159], ["N", 0.5, 0.5, 0.159], ["N", 0.6667, 0.8333, 0.159], ["N", 0.5, 0.0, 0.159], ["N", 0.6667, 0.3333, 0.159], ["N", 0.8333, 0.6667, 0.159], ["N", 0.8333, 0.1667, 0.159], ["Ga", 0.0, 0.5, 0.1959], ["Ga", 0.1667, 0.8333, 0.1959], ["Ga", 0.0, 0.0, 0.1959], ["Ga", 0.1667, 0.3333, 0.1959], ["Ga", 0.3333, 0.6667, 0.1959], ["Ga", 0.3333, 0.1667, 0.1959], ["Ga", 0.5, 0.5, 0.1959], ["Ga", 0.6667, 0.8333, 0.1959], ["Ga", 0.5, 0.0, 0.1959], ["Ga", 0.6667, 0.3333, 0.1959], ["Ga", 0.8333, 0.6667, 0.1959], ["Ga", 0.8333, 0.1667, 0.1959], ["N", 0.1667, 0.6667, 0.208], ["N", 0.3333, 1.0, 0.208], ["N", 0.1667, 0.1667, 0.208], ["N", 0.3333, 0.5, 0.208], ["N", 0.5, 0.8333, 0.208], ["N", 0.5, 0.3333, 0.208], ["N", 0.6667, 0.6667, 0.208], ["N", 0.8333, 1.0, 0.208], ["N", 0.6667, 0.1667, 0.208], ["N", 0.8333, 0.5, 0.208], ["N", 0.0, 0.8333, 0.208], ["N", 1.0, 0.3333, 0.208], ["H", 0.3333, 1.0, 0.2272], ["H", 0.1667, 0.1667, 0.2272], ["H", 0.3333, 0.5, 0.2272], ["H", 0.5, 0.8333, 0.2272], ["H", 0.6667, 0.6667, 0.2272], ["H", 0.6667, 0.1667, 0.2272], ["H", 0.8333, 0.5, 0.2272], ["H", 0.0, 0.8333, 0.2272], ["H", 1.0, 0.3333, 0.2272], ["N", 0.6815, 0.5086, 0.7372], ["N", 0.378, 0.6455, 0.9091], ["Pr", 0.1178, 0.6214, 0.5867], ["O", 0.4678, 0.4714, 0.9623], ["Pr", 0.3606, 0.7328, 0.6477], ["N", 0.3518, 0.9082, 0.7448], ["O", 0.0448, 0.0061, 0.9632], ["O", 0.5173, 0.8309, 0.8043], ["O", 0.8611, 0.8605, 0.6229], ["O", 0.3248, 0.8474, 0.852], ["Pr", 0.1634, 0.189, 0.7065], ["Pr", 0.8406, 0.7918, 0.5839], ["O", 0.5535, 0.7539, 0.6715], ["N", 0.1494, 0.5575, 0.8035], ["Pr", 0.562, 0.8401, 0.8805], ["Pr", 0.4942, 0.0192, 0.8259], ["O", 0.521, 0.6442, 0.8559], ["Pr", 0.9532, 0.4196, 0.6428], ["N", 0.917, 0.6013, 0.5606], ["Pr", 0.6924, 0.2339, 0.8785], ["Pr", 0.9542, 0.3521, 0.9412], ["O", 0.0001, 0.3933, 0.7418], ["Ba", 0.9223, 0.1427, 0.5966], ["O", 0.7871, 0.8886, 0.8918], ["O", 0.9335, 0.4929, 0.6838], ["O", 0.6816, 0.8657, 0.5674], ["Ba", 0.889, 0.5235, 0.7669], ["O", 0.6076, 0.1749, 0.6935], ["N", 0.2188, 0.0485, 0.6835], ["Ba", 0.8111, 0.9407, 0.9408], ["O", 0.7528, 0.351, 0.9181], ["Ba", 0.8266, 0.8002, 0.7276], ["Pr", 0.1555, 0.3826, 0.7674], ["O", 0.0331, 0.1942, 0.803], ["Ba", 0.0453, 0.7944, 0.6624], ["Pr", 0.225, 0.2226, 0.9443], ["N", 0.5006, 0.2113, 0.8536], ["Pr", 0.9726, 0.3562, 0.8234], ["Pr", 0.0724, 0.7902, 0.9486], ["O", 0.2919, 0.0152, 0.8064], ["Pr", 0.219, 0.9853, 0.765], ["O", 0.3376, 0.6463, 0.5668], ["Pr", 0.4156, 0.489, 0.5883], ["Pr", 0.3766, 0.9927, 0.7034], ["O", 0.6461, 0.556, 0.5895], ["Pr", 0.2302, 0.1918, 0.8243], ["O", 0.0486, 0.2365, 0.9182], ["O", 0.3368, 0.2659, 0.6106], ["O", 0.2481, 0.8712, 0.566], ["Ba", 0.6623, 0.4558, 0.8287], ["Pr", 0.1304, 0.558, 0.7068], ["O", 0.0106, 0.791, 0.781], ["N", 0.3673, 0.5498, 0.7472], ["Pr", 0.3756, 0.5861, 0.8215], ["Ba", 0.4961, 0.1794, 0.6482], ["Ba", 0.7965, 0.9424, 0.7987], ["O", 0.3808, 0.2059, 0.9146], ["O", 0.0884, 0.8016, 0.9048], ["Ba", 0.144, 0.6162, 0.8817], ["N", 0.2272, 0.4538, 0.6844], ["O", 0.9153, 0.0537, 0.7061], ["O", 0.9338, 0.3747, 0.8658], ["Pr", 0.944, 0.8211, 0.8749], ["O", 0.7284, 0.3862, 0.6304], ["O", 0.782, 0.3529, 0.8045], ["Pr", 0.4585, 0.7904, 0.7614], ["N", 0.4878, 0.9416, 0.6216], ["Pr", 0.4671, 0.409, 0.7591], ["O", 0.3464, 0.1371, 0.9668], ["Pr", 0.7308, 0.3911, 0.5877], ["O", 0.6634, 0.3299, 0.9666], ["N", 0.4815, 0.4058, 0.6746], ["O", 0.9379, 0.3842, 0.5935], ["Pr", 0.4597, 0.5683, 0.6994], ["Ba", 0.6533, 0.6031, 0.6428], ["Pr", 0.6991, 0.4372, 0.6968], ["O", 0.2607, 0.7734, 0.6841], ["O", 0.4254, 0.4193, 0.8039], ["Ba", 0.3818, 0.4337, 0.8844], ["O", 0.6013, 0.7861, 0.9659], ["Ba", 0.7773, 0.1477, 0.7271], ["O", 0.7977, 0.688, 0.6846], ["Pr", 0.5196, 0.1264, 0.9416], ["Pr", 0.2695, 0.1029, 0.58], ["N", 0.8407, 0.6836, 0.9602], ["Pr", 0.3699, 0.6446, 0.9507], ["Pr", 0.3218, 0.0407, 0.8811], ["O", 0.3723, 0.5438, 0.6268], ["O", 0.4286, 0.9231, 0.9662], ["N", 0.1197, 0.0292, 0.859], ["Pr", 0.1223, 0.7638, 0.8174], ["O", 0.7008, 0.9172, 0.7552], ["N", 0.5673, 0.1738, 0.5588], ["Pr", 0.6695, 0.4907, 0.9408], ["O", 0.9336, 0.671, 0.8436], ["O", 0.1717, 0.3753, 0.9651], ["Ba", 0.8003, 0.9717, 0.6627], ["O", 0.2195, 0.3783, 0.8472], ["Pr", 0.4885, 0.9119, 0.5815], ["Ba", 0.9726, 0.1582, 0.8747], ["O", 0.814, 0.158, 0.9637], ["N", 0.1178, 0.6445, 0.6283], ["O", 0.5305, 0.0312, 0.9015], ["N", 0.2605, 0.2009, 0.7464], ["O", 0.6859, 0.0504, 0.8522], ["N", 0.0762, 0.5854, 0.9624], ["Pr", 0.2587, 0.3362, 0.6494], ["N", 0.038, 0.0169, 0.5672], ["O", 0.0046, 0.2323, 0.6389], ["N", 0.3354, 0.3222, 0.5525]]}, "definitions": "The barrier for holes is the channel's valence edge less the insulator's, and that for electrons is the insulator's conduction edge less the channel's. By our own rule, the glass's valence edge passes over one filled level for every 20 anions, which in oxides usually puts it 0.2 to 0.7 eV under the highest, and with nitrogen can put it further. Its conduction edge passes over up to as many empty levels that are spread over fewer than ten atoms.", "run_times": ["r²SCAN and HSE06 on the channel's crystal in our DFT code (4 atoms): 11 s on 16 vCPUs (Intel Xeon).", "melt, quench and vibrations of the glass with PET-MAD, 6 runs (87 atoms): 2,075 to 2,627 s each on 4 vCPUs (AMD EPYC).", "r²SCAN relaxation of the glass in our DFT code, 6 runs (87 atoms): 172 to 889 s each on 16 vCPUs (AMD EPYC).", "levels of the glass in our DFT code, once with HSE06 and twice with dielectric-dependent PBE0, 6 runs (87 atoms): 322 to 869 s each on 16 vCPUs (AMD EPYC, Intel Xeon).", "melt and quench of the insulator on the channel with PET-MAD, 10 runs (278 atoms): 1,157 to 2,460 s each on 16 vCPUs (AMD EPYC).", "r²SCAN relaxation of the stack in our DFT code, 10 runs (368 atoms): 766 to 3,175 s each on 16 vCPUs (AMD EPYC, Intel Xeon)."]}